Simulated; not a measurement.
{"formula": "RbGaPH", "space_group": "P3m1", "property": "lattice thermal conductivity", "of": {"temperature_K": 600}, "method": {"name": "the phonons' Boltzmann equation with three-phonon, four-phonon and isotope scattering, and wave-like tunnelling between branches, on forces from r²SCAN", "program": "The DFT code, phono3py 4.13 and FourPhonon 1.3, with our own scripts for the force constants", "known_error": "In our tests near 300 K, some in PBEsol, crystals that were too anharmonic for this method or had imaginary modes came out at 0.3 to 4 times the measured value."}, "notes": ["The crystal is taken as perfectly ordered, and any mixing of its elements on one kind of site, as in a solid solution, would usually lower the conductivity, and greatly if their masses differ widely.", "Wavevectors q are in the reciprocal axes of the conventional cell.", "The remaining notes are on the crystal's structure and ground state.", "The gap in r²SCAN is typically 20 to 30% too narrow, by our tests."], "caution": "Some of these results are doubtful; see the notes after them.", "structure": {"cell": {"a": 3.96, "c": 6.282}, "sites": [["Rb", "1a", 0, 0, 0], ["Ga", "1b", "1/3", "2/3", 0.4766], ["P", "1c", "2/3", "1/3", 0.5947], ["H", "1b", "1/3", "2/3", 0.2175]], "relaxed_in": "r²SCAN", "starting_structure": "a calculated one, made by putting other elements into a structure from the Materials Project or the Crystallography Open Database and relaxing it with the learned potential PET-OMat"}, "values": {"conductivity_W_per_m_K": null}, "ground_state": {"method": "r²SCAN", "program": "dft", "energy_above_hull_meV_per_atom": 0, "magnetic_order": "none"}, "notes_on_the_results": {"notes": ["The conductivity isn't settled, since in displacements as large as thermal motion's at 600 K the cubic forces are 30.4% of the harmonic ones, and we trust force constants of the lattice at rest only up to 30%. Its phonons' widths are on average 6.9% of their frequencies. The fitted force constants give no imaginary phonon.", "The solution itself came to 1.33 W/(m K), as a mean over directions. That and the figures below may be far off, and count as no values. In our tests, crystals that were too anharmonic mostly came out at 0.4 to 0.9 times their measured conductivities, but CuI at 4 times. The force constants were fitted to the forces in 150 randomly displaced supercells, with Born charges found by perturbation theory with r²SCAN.", "By direction, the solution came to 1.50 W/(m K) in the plane of a and b, and 1.00 along c.", "The heat capacity is 1.73 MJ/(m³ K). In displacements as large as classical thermal motion's, the cubic forces are 30% of the harmonic ones. The strongest bonds set that figure, which says little of a loosely held atom. Over all the modes, most of which carry little heat, the phonons' widths are on average 6.9% of their frequencies, and would be 4.1% without four-phonon scattering. Four-phonon collisions make 24% of the scattering of those that carry the heat.", "Half of the heat is carried by phonons below 51 cm⁻¹, and nine tenths below 139, in a spectrum that reaches 1722 and whose widest gap runs from 797 to 1611. Half is carried by free paths of over 4.9 nm, in modes that hold 2.6% of the heat capacity. Half is carried by phonons that are faster than 2.2 km/s, and half by those that live longer than 2.3 ps. These medians follow whichever modes still carry the heat, so more scattering can raise them.", "By frequency, in steps of 20 cm⁻¹ from zero, the shares of the heat are 11, 22, 28, 8, 4, 7, 11 and 5%, with 4% above 160. By branch, counted from the lowest at each wavevector, the first 6 carry 23, 28, 20, 10, 5 and 11%, and the other 6 together 3%.", "These are the 8 modes with the largest shares of the heat on this mesh of 3,971 wavevectors, each with its number of equivalent wavevectors, its frequency, speed and lifetime, and their joint share: branch 3 at q = (1/19, 0, 0), ×6, 27 cm⁻¹, 5.2 km/s, 11 ps, 3.3%; branch 2 at q = (1/19, 0, 0), ×6, 16 cm⁻¹, 3.2 km/s, 28 ps, 3.2%; branch 3 at q = (1/19, 0, 1/11), ×6, 29 cm⁻¹, 4.0 km/s, 10 ps, 1.6%; branch 2 at q = (0, 1/19, 1/11), ×6, 15 cm⁻¹, 2.3 km/s, 30 ps, 1.6%; branch 1 at q = (0, 1/19, 1/11), ×6, 15 cm⁻¹, 2.1 km/s, 37 ps, 1.5%; branch 2 at q = (1/19, 1/19, 1/11), ×12, 29 cm⁻¹, 3.5 km/s, 7.4 ps, 1.5%; branch 3 at q = (1/19, 1/19, 1/11), ×12, 49 cm⁻¹, 4.6 km/s, 4.4 ps, 1.4%; branch 1 at q = (1/19, 0, 0), ×6, 12 cm⁻¹, 2.9 km/s, 14 ps, 1.3%. The modes nearest Γ also stand for the longer waves that the mesh misses, so their shares, and those of the lowest frequencies, depend on the mesh. The four-phonon rates are sampled at random, so the lifetime and share of a mode that is scattered mostly that way can be far off.", "It would be 36% higher without four-phonon scattering, the same with one isotope of each element, and 1% lower by relaxation times, which treat every collision as resisting the flow. Tunnelling between modes gives 10% of it, or 0.14 W/(m K), which is left out of the shares of the heat above. Our own correction for the longest sound waves, which phono3py's mesh samples poorly, gives 7% of the conductivity. In grains of 100 nm, whose walls scatter every phonon, it is 1.18 W/(m K), or 89% as much. That includes 0.14 W/(m K) of tunnelling, which was calculated again with the walls' scattering added to the modes' widths. Of the heat in those grains, tunnelling aside, half is carried below 54 cm⁻¹ and nine tenths below 140, and the lowest three branches carry 67%. With tunnelling, the conductivity within such a grain is 1.34 W/(m K) along a, 1.34 along b and 0.87 along c. Tunnelling isn't calculated again for the mean values without four-phonon scattering and with one isotope of each element, but is held at 0.14 W/(m K).", "By the fitted force constants, the lowest optical mode at Γ is 85 cm⁻¹, moving the atoms mostly perpendicular to c, with 54% of its kinetic energy on Rb, 34% on Ga and 12% on P; and the lowest mode of the waves that double the cell, at L, is 39 cm⁻¹, moving the atoms mostly along c, with 80% of its kinetic energy on Rb and 10% on Ga. Under 40 cm⁻¹ the fit can be off by tens of cm⁻¹, and can hide a weak instability. A mode can be low because its atoms are heavy, so these shares needn't show which atom is held most loosely.", "At 600 K its phonons are strongly damped. Heat then also shifts their frequencies, which is left out, and can change the value by a third or more. Hydrogen's zero-point motion is large, and its effect on the force constants is left out. In our test, r²SCAN gave LiH 1.5 times its measured conductivity, and NaH 3 times a pressed pellet's.", "A separate calculation of its harmonic spectrum, by frozen waves, found no imaginary mode at its own wavevectors."]}, "run_times": {"this_property": ["Drawing of randomly displaced supercells: 2 s on 4 vCPUs (Intel Xeon).", "r²SCAN single point, 140 runs: from 6 s (20 atoms, 15 k-points) to 45 s (32 atoms, 12 k-points) on 4 vCPUs, summing to 39 min.", "r²SCAN single point, 14 runs: from 4 s to 34 s (both of those: 28 atoms, 18 k-points) on 16 vCPUs, summing to 3.2 min.", "r²SCAN DFPT permittivity and Born charges with their ground state (4 atoms, 240 k-points, 756-point k-mesh for the density and further k-points of its own for the field's response): 52 s on 4 vCPUs (Intel Xeon).", "phono3py and FourPhonon, phonon Boltzmann transport with three-phonon scattering and randomly sampled four-phonon processes, after a fit of force constants to given forces (4 atoms, 3,971 three-phonon q-points): 3.6 min on 16 vCPUs (Intel Xeon).", "Together these used 4.5 vCPU-hours."]}}